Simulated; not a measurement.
{"formula": "Cs2LiMoBr6", "space_group": "Fm-3m", "property": "altermagnetism and spin splitting", "method": {"name": "r²SCAN+U+rVV10 (U = 2.7 eV on Mo)", "program": "dft", "known_error": "Its classing of a given order agreed with a second analysis for all 137 antiferromagnets in our tests, so it is as sure as the calculated order and structure."}, "notes": ["The remaining notes are on the crystal's structure and ground state.", "r²SCAN+U+rVV10 can choose the wrong magnetic order, or give one to a crystal that really has none."], "caution": "The crystal's structure or ground state is in some doubt; see the notes after the results.", "values": {"is_altermagnet": false, "largest_spin_moment_within_a_sphere_μB": 2.32}, "structure": {"cell": {"a": 10.716}, "sites": [["Cs", "8c", 0.25, 0.25, 0.25], ["Li", "4a", 0, 0, 0], ["Mo", "4b", 0.5, 0.5, 0.5], ["Br", "24e", 0.2551, 0, 0]], "relaxed_in": "r²SCAN+U+rVV10 (U = 2.7 eV on Mo)", "starting_structure": "a calculated one from the Alexandria database"}, "ground_state": {"method": "r²SCAN+U+rVV10", "program": "dft", "energy_above_hull_meV_per_atom": 1, "magnetic_order": "antiferromagnetic"}, "notes_on_the_results": {"notes": ["In the calculated order, spins are opposed in 2/3 of the Mo–Mo pairs at 7.58 Å and in none at 10.72 Å. The real crystal's pattern can be another.", "It isn't an altermagnet, since a translation takes one spin's atoms to the other's, which makes the two spins' bands the same at every k-point. None of the orders that were searched is one.", "The remaining notes are on the crystal's structure and ground state.", "The gap in r²SCAN+U+rVV10 may be too narrow, but a U on Mo or W can also open a gap in a crystal that is really a metal."]}}